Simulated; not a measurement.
{"formula": "C4H6AgN3O5", "space_group": "Pnma", "property": "effective masses", "method": {"name": "r²SCAN+rVV10 without spin–orbit coupling or phonons, as the bare bands' conductivity masses, averaged over each edge's carriers at 300 K", "program": "The DFT code and BoltzTraP2 26.3.1"}, "notes": ["A carrier's mass is the harmonic mean over directions.", "The distance to the next band is the least at one k-point, among the states within 0.1 eV of the edge.", "Values are capped at 50 mₑ. A heavier mass is only rough, and the interpolation's noise can make it far too light.", "Coordinates of k are in the reciprocal axes of the conventional cell.", "The remaining notes are on the crystal's structure and ground state.", "r²SCAN+rVV10 puts Cu's and Ag's filled d levels too high, so such a compound's gap is typically 0.6 to 1.1 eV too narrow, and can close."], "caution": "Some of these results are doubtful; see the notes after them.", "structure": {"cell": {"a": 9.543, "b": 14.534, "c": 5.227}, "sites": [["Ag", "4c", 0.0769, 0.25, 0.0021], ["C", "8d", 0.046, 0.051, 0.2802], ["C", "8d", 0.1171, 0.5369, 0.355], ["O", "4c", 0.121, 0.25, 0.5352], ["O", "4c", 0.3062, 0.25, 0.2933], ["O", "4c", 0.3279, 0.25, 0.7083], ["O", "8d", 0.0917, 0.0924, 0.0891], ["N", "4c", 0.2513, 0.25, 0.5141], ["N", "8d", 0.0629, 0.5801, 0.5842], ["H", "8d", 0.107, 0.641, 0.6378], ["H", "8d", 0.1059, 0.5841, 0.1932], ["H", "8d", 0.229, 0.5231, 0.3792]], "relaxed_in": "r²SCAN+rVV10", "starting_structure": "a measured one from the Crystallography Open Database"}, "values": {"electron_mass_mₑ": 4.4, "electron_masses_by_direction_mₑ": {"along c": 2.7, "along a": 3.5, "along b": 48}, "electron_density_of_states_mass_mₑ": 5.9, "effective_density_of_conduction_states_at_300_K_per_cm3": 3.6e+20, "conduction_bottom_at": "Γ", "distance_to_the_next_conduction_band_eV": 0.0, "hole_mass_mₑ": 8.9, "hole_masses_by_direction_mₑ": {"along c": 5.3, "along a": 7.2, "along b": "over 50"}, "hole_density_of_states_mass_mₑ": 15, "effective_density_of_valence_states_at_300_K_per_cm3": 1.5e+21, "valence_top_at": "zone-boundary point k = (0, 0, 0.5)", "distance_to_the_next_valence_band_eV": 0.0}, "ground_state": {"method": "r²SCAN+rVV10", "program": "dft", "energy_above_hull_meV_per_atom": 371, "magnetic_order": "none"}, "notes_on_the_results": {"notes": ["Holes, whose edge lies at the zone-boundary point k = (0, 0, 0.5): 5.28 mₑ along c, 7.23 along a and 130 along b, with a harmonic mean of 8.94. Their density-of-states mass, with all bands and valleys, is 15.1 mₑ. Two bands meet at the edge, to within 5 meV."], "on_the_method": {"known_error": "We have no test on bands as narrow as its electrons' and holes', whose masses depend strongly on the functional, and whose real carriers often hop as small polarons."}}, "run_times": {"this_property": ["r²SCAN+rVV10 single point with band energies, 6 runs (76 atoms, 16 k-points): from 12 s (bands at 2 k-points) to 1.9 min (bands at 320 k-points) on 16 vCPUs (AMD EPYC), summing to 6.1 min.", "BoltzTraP2, band interpolation and Boltzmann transport (76 atoms, 12 bands, 345 irreducible k-points): 3 s on 4 vCPUs (Intel Xeon).", "Together these used 98 vCPU-minutes."]}}